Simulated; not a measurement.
{"formula": "ScSeS", "space_group": "C2/m", "property": "elastic stiffness", "method": {"name": "r²SCAN, from the stresses under strains of about 1% with the atoms relaxed, at 0 K", "program": "dft", "known_error": "In our tests of r²SCAN on semiconductors and insulators without moments, the bulk modulus was typically 6% from the measured one (167 crystals), and the shear modulus 4%, mostly too high (57)."}, "notes": ["The constants are the independent ones, in Voigt's notation, with x along a and y in the plane of a and b.", "The first three moduli are a polycrystal's, as Hill's means of Reuss's and Voigt's bounds, and they give the sound speeds and the Debye temperature. The hydrostatic bulk modulus is a single crystal's, in the limit of zero pressure. The minimum conductivity is Cahill's estimate of what vibrations alone would carry in the same solid fully disordered, at high temperature, and isn't the crystal's.", "An elastically stable crystal can still have unstable vibrations."], "caution": "Some of these results are doubtful; see the notes after them.", "structure": {"cell": {"a": 13.991, "b": 3.818, "c": 5.153, "beta": 98.12}, "sites": [["Sc", "4i", 0.1779, 0, 0.222], ["Se", "4i", 0.4622, 0, 0.7792], ["S", "4i", 0.1944, 0, 0.729]], "relaxed_in": "r²SCAN", "starting_structure": "a calculated one from the Alexandria database"}, "values": {"bulk_modulus_GPa": 46.3, "shear_modulus_GPa": 27.6, "young_modulus_GPa": 69.1, "poisson_ratio": 0.25, "elastically_stable": true, "elastic_constants_GPa": {"C11": 59.9, "C12": 19.7, "C13": 24.7, "C22": 107, "C23": 21.6, "C33": 177, "C44": 27.5, "C55": 19.0, "C66": 23.7, "C15": 15.4, "C25": 0.9, "C35": -9.0, "C46": 2.9}, "density_g_per_cm3": 3.8, "hydrostatic_bulk_modulus_GPa": 39.7, "bulk_modulus_bounds_GPa": [39.7, 52.9], "shear_modulus_bounds_GPa": [22.7, 32.6], "universal_anisotropy_index": 2.5, "bulk_over_shear_modulus": 1.68, "young_moduli_along_x_y_z_GPa": [39.4, 98.6, 151], "linear_compressibilities_along_x_y_z_per_TPa": [17.5, 5.88, 1.79], "longitudinal_sound_speed_km_per_s": 4.68, "transverse_sound_speed_km_per_s": 2.69, "mean_sound_speed_km_per_s": 2.99, "debye_temperature_K": 315, "minimum_lattice_thermal_conductivity_W_per_m_K": 0.7}, "ground_state": {"method": "r²SCAN", "program": "dft", "energy_above_hull_meV_per_atom": 63, "magnetic_order": "none"}, "notes_on_the_results": {"notes": ["The crystal is so anisotropic that its polycrystal's shear modulus, and what follows from that, is only a rough guide.", "The remaining notes are on the crystal's structure and ground state.", "In r²SCAN, a gap as narrow as this crystal's is often half the real one, or less."]}, "run_times": {"this_property": ["r²SCAN relaxation in a fixed cell for the elastic constants, 9 runs (6 atoms, 4,212 k-points): from 88 s (2 steps) to 6.2 min (5 steps) on 16 vCPUs, summing to 40 min.", "r²SCAN single point for the elastic constants (6 atoms, 4,212 k-points): 32 s on 16 vCPUs (AMD EPYC).", "Together these used 11 vCPU-hours."]}}